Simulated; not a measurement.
{"formula": "Ag2SiS3", "space_group": "P2_1/c", "property": "surface energy and band edges", "of": {"face": "(0 0 1)", "termination": "half a plane of Ag, with 2 S at 1.18 Å, Ag at 1.70 Å, S at 2.71 Å, 2 Si at 2.94 Å, S at 3.18 Å, Ag at 4.19 Å, 2 S at 4.70 Å and 2 Ag at 5.86 Å beneath it as cut"}, "method": {"name": "r²SCAN on a slab, with HSE06 for the band edges that are marked so", "program": "dft", "known_error": "In our tests on ten faces, ionisation energies were on average 0.4 eV off in HSE06 and 0.8 in r²SCAN, and up to 1.1 and 1.7 too low (MgO), and seven faces' affinities 0.3 and 0.4 eV off on average, and up to 0.9 and 1.2; the surface energy is untested."}, "notes": ["The cut leaves half of one plane on each side, and a face that ends in a whole plane can have very different values.", "The cut breaks 9.0 Ag–S (2.59 to 2.66 Å) and 4.5 Ag–Ag (3.15 Å) bonds per nm², besides 4.5 Ag–S (3.15 Å) contacts, for the two new faces together.", "The Ag–Ag pairs were taken for bonds by their distances alone. Here those atoms are at most weakly bonded to each other, so those pairs are better read as contacts.", "The slab is bare and stoichiometric. A learned potential (PET-OMat) chose its cut and starting positions, from which r²SCAN relaxed it, with its middle held. A reconstruction may have been missed.", "The remaining notes are on the crystal's structure and ground state.", "r²SCAN puts Cu's and Ag's filled d levels too high, so such a compound's gap is typically 0.6 to 1.1 eV too narrow, and can close."], "caution": "The crystal's structure or ground state is in some doubt; see the notes after the results.", "values": {"surface_energy_J_per_m2": 0.22, "ionisation_energy_eV": 5.64, "electron_affinity_eV": 3.78, "ionisation_energy_hse06_eV": 6.08, "electron_affinity_hse06_eV": 3.56, "gap_at_face_eV": 1.85, "tensile_surface_stress_averaged_over_directions_N_per_m": -0.3, "outer_atoms_move_out_from_slab_middle_A": {"Ag": -0.92}}, "structure": {"cell": {"a": 6.642, "b": 6.657, "c": 13.241, "beta": 118.19}, "sites": [["Ag", "4e", 0.0089, 0.1092, 0.3931], ["Ag", "4e", 0.2559, 0.5299, 0.7522], ["Si", "4e", 0.3447, 0.6547, 0.4995], ["S", "4e", 0.0589, 0.7499, 0.3485], ["S", "4e", 0.3478, 0.1705, 0.0199], ["S", "4e", 0.391, 0.7035, 0.1501]], "relaxed_in": "r²SCAN", "starting_structure": "a calculated one from the Materials Project", "slab": {"atoms": 48, "thickness_A": 23.3, "surface_cell": {"a": 6.64, "b": 6.66, "gamma": 90.0}}}, "ground_state": {"method": "r²SCAN", "program": "dft", "energy_above_hull_meV_per_atom": 3, "magnetic_order": "none"}, "notes_on_the_results": {"notes": ["Another cut of this face gives 0.22 J/m².", "The remaining notes are on the crystal's structure and ground state.", "Learned potentials relaxed some other structures of this formula and put them higher, and DFT didn't calculate them, so one may still be lower."]}, "run_times": {"this_property": ["The learned potential PET-OMat, first guess at the structure, which DFT may not use (24 atoms): 9 s on 4 vCPUs (Intel Xeon).", "The learned potential PET-OMat, screening and relaxations of candidate slabs, 3 runs (at most 128 atoms): from 2.5 min (1 face) to 10 min (16 faces) on 16 vCPUs, summing to 16 min.", "r²SCAN relaxation in a fixed cell, 10 runs (cell with vacuum): from 42 s (24 atoms, 9 k-points, 6 steps) to 9.2 min (72 atoms, 6 k-points, 8 steps) on 16 vCPUs, summing to 37 min.", "r²SCAN single point, 8 runs: from 14 s (24 atoms, 4 k-points, cell with vacuum) to 67 s (24 atoms, 16 k-points, cell with vacuum) on 4 vCPUs (AMD EPYC), summing to 4.8 min.", "r²SCAN single point, 10 runs: from 7 s (24 atoms, 48 k-points) to 2.4 min (72 atoms, 8 k-points, cell with vacuum) on 16 vCPUs, summing to 12 min.", "r²SCAN single point with band energies, 5 runs (cell with vacuum): from 1.8 min (48 atoms, 16 k-points, bands at 16 k-points) to 9.2 min (72 atoms, 8 k-points, bands at 17 k-points) on 16 vCPUs (AMD EPYC), summing to 20 min.", "r²SCAN single point with band energies (24 atoms, 18 k-points, bands at 1 k-point): 14 s on 4 vCPUs (AMD EPYC).", "HSE06 single point with band energies (24 atoms, 18 k-points, bands at 1 k-point): 2.2 min on 16 vCPUs (AMD EPYC).", "HSE06 single point, 5 runs (cell with vacuum): from 3.8 min (24 atoms, 4 k-points) to 23 min (48 atoms, 4 k-points) on 16 vCPUs, summing to 55 min.", "Together these used 38 vCPU-hours.", "These runs were for 5 cuts of its faces together."]}}